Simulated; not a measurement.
{"material": "amorphous Si₅₈H₄₂ at 1.797 g/cm³", "family": "covalent amorphous films", "design": {"base": "Si", "second": "H", "second_percent": 42, "third": null, "third_percent": 0, "fourth": null, "fourth_percent": 0, "packing": 86}, "nominal_atomic_percent": {"H": 42.0, "Si": 58.0}, "method": "One cell of this glass, which learned potentials quenched from the melt and DFT then relaxed. One cell's values scatter about the glass's. Springs hindered gas molecules from forming while it was hot, and where there is Si they also hinder any O from bonding to C or H. The density is an input. So fast a quench leaves far more dangling bonds than a real film has, and the composition may really crystallise or unmix. VASP then calculated the cells in r²SCAN+rVV10 at one k-point, without spin. A cell counts as relaxed if no force is over 0.15 eV/Å. A learned potential proposes how the ions follow a strain or a field, and directions in which it slides are pinned. That can leave one cell's modulus a fifth too high. The moduli are Voigt's averages, an upper bound. Neighbours are counted within 0.4 Å of the sum of their covalent radii but not across four-membered rings, and their means are over the atoms other than hydrogen. The mean bond length averages each kind of bond's median, and leaves out bonds to hydrogen. The formation energy is from the elements' crystals and molecules, whose runs had their own cutoff and k-meshes, with no correction. The electrons' responses are plain r²SCAN's. The spectrum is of independent electrons on a finer mesh, with the empty bands raised by HSE06's shift. The index is at 633 nm, from ε∞ in a finite field, with that spectrum's dispersion. A defect's absorption can pull a cell's index below √ε∞.", "check_against_measurements": {"summary": "Against measurements on deposited films, at their measured densities, this method's mean error, and its root-mean-square error in a change, were: Young's modulus 15% high and 31% (9 cases, and 4 with no value); index 31% high and 76% (10 cases, and 7 with no value); dielectric constant κ 4% low and 23% (13 cases, and 1 with no value). Over amorphous materials of all sorts, they were 1% high and 2% for 50 bond lengths, and 1% high and 13% for 53 coordination numbers. The index did no better than predicting no change. No formation energy or thermal conductivity was compared.", "properties": {"Young's modulus": {"bar": "missed, with an error in a change of 31%, against a bar of 22% and 143% for predicting no change", "least_change_taken_as_resolved": "37%"}, "dielectric constant κ": {"bar": "missed, with an error in a change of 23%, against a bar of 15% and 40% for predicting no change", "least_change_taken_as_resolved": "27%"}, "mean bond length": {"bar": "missed, with an error in a change of 2.7% among films, against a bar of 2% and 22% for predicting no change", "least_change_taken_as_resolved": "4%"}, "mean coordination number": {"bar": "missed, with an error in a change of 13% (15% among films), against a bar of 10% and 69% for predicting no change", "least_change_taken_as_resolved": "17%"}}, "failed": {"refractive index": "an error in a change of 76%, against a bar of 3.5% and 18% for predicting no change"}}, "atoms_in_the_cell": {"H": 60, "Si": 83}, "density_g_per_cm3": 1.797, "youngs_modulus_gpa": 47.936, "mean_coordination": 3.976, "mean_bond_length_angstrom": 2.35, "formation_energy_ev_per_atom": 0.173, "pressure_gpa": 0.239, "static_dielectric_constant": 9.32, "refractive_index": 3.07, "bulk_modulus_gpa": 32.073, "shear_modulus_gpa": 19.161, "electronic_dielectric_constant": 7.901, "hse06_gap_between_levels_at_gamma_ev": 0.999, "failures": [], "structure_from_the_learned_potential": {"cubic_cell_side_angstrom": 13.025, "positions_angstrom": {"H": [[9.859, 3.971, 10.4], [8.329, 0.544, 2.322], [10.313, 5.841, 8.686], [9.196, 0.009, 6.456], [2.148, 0.94, 1.976], [6.372, 6.281, 11.088], [0.145, 6.351, 9.269], [5.312, 12.841, 3.971], [3.582, 2.494, 3.515], [8.137, 3.621, 6.965], [3.194, 0.191, 3.947], [10.912, 3.125, 4.215], [9.836, 12.973, 12.818], [3.43, 12.392, 5.808], [7.527, 3.999, 10.869], [0.976, 3.589, 0.809], [12.604, 7.56, 7.068], [0.111, 9.078, 10.111], [5.045, 2.411, 12.072], [6.258, 5.397, 12.587], [5.343, 2.016, 4.32], [4.414, 1.345, 1.073], [6.13, 11.331, 1.64], [3.059, 6.002, 10.723], [7.951, 1.0, 11.035], [6.313, 1.694, 8.36], [5.236, 0.649, 6.201], [1.222, 8.682, 1.533], [4.098, 0.101, 10.962], [4.303, 3.006, 9.921], [0.134, 10.716, 7.328], [2.914, 10.176, 0.177], [4.855, 12.031, 12.773], [6.662, 2.06, 1.615], [2.046, 12.411, 13.019], [9.248, 6.265, 2.771], [6.186, 4.105, 8.903], [12.492, 6.925, 3.856], [10.812, 5.453, 4.542], [2.466, 0.899, 5.845], [11.488, 10.16, 6.087], [3.657, 12.057, 1.909], [2.868, 5.335, 0.469], [3.05, 7.809, 12.722], [2.743, 1.8, 12.436], [10.511, 7.05, 6.363], [10.313, 8.211, 8.836], [0.381, 6.433, 1.072], [1.179, 6.383, 11.404], [6.684, 0.351, 0.533], [12.072, 12.941, 6.278], [10.916, 4.747, 6.661], [5.025, 9.176, 12.668], [1.088, 3.248, 9.551], [1.966, 8.785, 10.395], [1.084, 3.269, 11.889], [9.153, 2.423, 8.704], [12.125, 4.043, 8.519], [11.239, 1.841, 7.691], [8.283, 7.58, 12.12]], "Si": [[0.023, 13.023, 10.501], [7.409, 3.337, 1.715], [10.068, 11.213, 3.408], [9.485, 7.603, 3.391], [7.658, 8.743, 2.477], [2.477, 7.843, 4.021], [3.201, 10.985, 6.214], [10.085, 10.117, 5.583], [6.387, 9.494, 10.456], [5.853, 7.19, 10.036], [11.747, 0.963, 5.255], [0.138, 9.662, 1.864], [1.767, 0.151, 8.756], [1.498, 11.02, 7.85], [8.774, 11.001, 7.309], [10.611, 1.4, 12.869], [0.528, 6.448, 6.774], [11.928, 6.57, 0.91], [4.333, 4.999, 5.158], [9.628, 12.357, 8.988], [4.445, 10.359, 9.446], [0.925, 3.985, 3.849], [7.707, 12.765, 10.254], [5.989, 5.075, 0.987], [12.044, 9.344, 11.07], [11.418, 7.161, 11.779], [2.607, 12.75, 2.681], [10.339, 1.543, 8.833], [11.627, 1.833, 10.755], [7.54, 9.374, 8.429], [11.057, 4.474, 1.505], [3.772, 4.368, 1.156], [12.301, 4.459, 7.105], [8.854, 4.38, 11.413], [0.603, 12.66, 12.738], [3.965, 2.323, 0.059], [11.963, 12.693, 3.284], [11.18, 11.413, 10.425], [12.99, 3.198, 1.824], [0.841, 11.348, 3.282], [13.005, 5.895, 10.673], [2.04, 1.836, 6.915], [6.127, 6.925, 2.386], [8.448, 12.841, 3.616], [6.498, 5.646, 4.384], [7.996, 3.966, 3.883], [9.22, 6.671, 11.408], [0.199, 2.771, 5.774], [5.921, 9.744, 3.707], [0.215, 3.554, 10.724], [5.181, 10.2, 7.236], [9.508, 6.999, 9.155], [7.836, 2.713, 5.822], [5.666, 8.544, 5.706], [12.4, 0.951, 1.304], [9.963, 11.224, 12.542], [12.444, 10.674, 12.947], [3.789, 7.185, 5.797], [3.2, 3.924, 3.39], [9.374, 1.036, 5.387], [6.085, 0.242, 8.627], [3.988, 3.327, 6.817], [9.546, 9.861, 1.481], [7.39, 7.055, 8.282], [6.678, 11.897, 6.769], [2.582, 7.203, 7.794], [9.351, 3.303, 0.378], [9.493, 7.842, 5.628], [6.424, 11.961, 4.386], [2.445, 9.219, 9.062], [4.275, 8.413, 2.545], [3.732, 8.954, 0.348], [3.982, 12.68, 9.547], [0.717, 6.307, 4.39], [7.353, 7.046, 6.018], [6.22, 11.992, 0.317], [3.832, 6.117, 9.459], [10.277, 4.371, 3.687], [5.593, 2.022, 5.78], [1.868, 9.93, 4.742], [4.699, 4.017, 8.904], [7.63, 11.015, 11.793], [11.249, 8.394, 2.147]]}}, "structure_relaxed_by_dft": {"cubic_cell_side_angstrom": 13.025, "positions_angstrom": {"H": [[9.967, 4.107, 10.487], [8.354, 0.597, 2.446], [10.142, 5.857, 8.704], [9.193, 0.08, 6.574], [2.082, 0.83, 1.925], [6.301, 6.232, 11.012], [12.856, 6.387, 9.128], [5.275, 12.804, 4.058], [3.705, 2.46, 3.519], [8.264, 3.762, 6.967], [3.212, 0.304, 3.906], [10.888, 3.044, 4.104], [9.605, 0.313, 12.642], [3.465, 12.159, 5.46], [7.587, 3.938, 10.825], [1.066, 3.464, 0.83], [12.495, 7.509, 6.937], [12.683, 8.947, 9.681], [5.092, 2.452, 12.019], [6.27, 5.292, 12.57], [5.494, 2.073, 4.339], [4.396, 1.259, 0.942], [6.36, 11.212, 1.693], [2.97, 5.972, 10.691], [7.807, 0.856, 11.181], [6.379, 1.608, 8.446], [5.479, 0.669, 6.226], [1.323, 8.553, 1.668], [4.133, 0.003, 11.097], [4.297, 3.052, 9.934], [0.071, 11.049, 7.391], [3.007, 10.196, 0.098], [5.176, 11.944, 12.766], [6.709, 2.022, 1.618], [2.003, 12.43, 0.01], [9.365, 6.253, 2.817], [6.173, 4.201, 8.926], [12.514, 6.8, 3.721], [10.898, 5.372, 4.6], [2.583, 0.802, 5.936], [11.522, 10.125, 6.159], [3.711, 12.04, 1.931], [2.898, 5.329, 0.496], [3.092, 7.824, 12.65], [2.751, 1.875, 12.294], [10.446, 7.067, 6.481], [10.186, 8.263, 8.881], [0.422, 6.495, 0.971], [1.054, 6.608, 11.162], [7.069, 0.178, 0.548], [12.076, 12.926, 6.355], [10.912, 4.645, 6.681], [5.113, 9.131, 12.621], [1.138, 3.344, 9.634], [1.653, 8.907, 10.34], [1.021, 3.502, 11.982], [9.072, 2.544, 8.834], [12.248, 4.011, 8.502], [11.124, 1.969, 7.704], [8.162, 7.595, 12.201]], "Si": [[0.056, 0.134, 10.522], [7.435, 3.316, 1.742], [10.078, 11.253, 3.522], [9.6, 7.597, 3.44], [7.74, 8.72, 2.544], [2.471, 7.9, 3.938], [3.009, 10.892, 6.085], [10.114, 10.139, 5.653], [6.291, 9.472, 10.41], [5.76, 7.178, 9.995], [11.783, 0.909, 5.277], [0.275, 9.599, 1.868], [1.829, 0.258, 8.843], [1.488, 11.195, 7.836], [8.809, 11.056, 7.366], [10.542, 1.459, 12.869], [0.471, 6.441, 6.656], [11.959, 6.633, 0.882], [4.316, 5.0, 5.142], [9.621, 12.462, 9.037], [4.315, 10.318, 9.456], [0.945, 3.907, 3.821], [7.706, 12.639, 10.345], [6.014, 5.046, 0.991], [11.935, 9.353, 10.916], [11.312, 7.217, 11.779], [2.623, 12.705, 2.698], [10.275, 1.671, 8.892], [11.629, 1.951, 10.791], [7.435, 9.494, 8.357], [11.138, 4.519, 1.489], [3.788, 4.33, 1.159], [12.33, 4.417, 7.077], [8.858, 4.424, 11.432], [0.548, 12.576, 12.744], [3.982, 2.312, 13.006], [12.028, 12.613, 3.318], [11.234, 11.583, 10.415], [13.014, 3.118, 1.797], [0.92, 11.242, 3.375], [12.856, 5.999, 10.563], [2.112, 1.82, 6.918], [6.171, 6.932, 2.35], [8.433, 12.869, 3.73], [6.498, 5.65, 4.37], [8.038, 3.993, 3.892], [9.101, 6.718, 11.451], [0.238, 2.715, 5.765], [5.938, 9.711, 3.716], [0.206, 3.689, 10.755], [4.991, 10.182, 7.22], [9.375, 7.039, 9.185], [7.938, 2.797, 5.874], [5.585, 8.532, 5.714], [12.319, 0.87, 1.298], [10.211, 10.888, 12.49], [12.626, 10.425, 12.838], [3.708, 7.182, 5.754], [3.23, 3.863, 3.388], [9.417, 1.063, 5.469], [6.098, 0.16, 8.714], [4.034, 3.321, 6.815], [9.568, 9.981, 1.584], [7.282, 7.165, 8.235], [6.62, 11.823, 6.837], [2.464, 7.255, 7.751], [9.379, 3.396, 0.412], [9.492, 7.871, 5.673], [6.401, 11.923, 4.447], [2.258, 9.287, 9.037], [4.302, 8.405, 2.51], [3.799, 8.952, 0.295], [3.999, 12.671, 9.653], [0.777, 6.264, 4.269], [7.327, 7.091, 5.978], [6.53, 11.833, 0.35], [3.723, 6.143, 9.417], [10.327, 4.373, 3.667], [5.713, 2.075, 5.81], [1.349, 9.626, 5.046], [4.685, 4.062, 8.909], [7.794, 10.729, 11.746], [11.293, 8.463, 2.149]]}}, "run_times": ["melt and quenches on learned NEPs in LAMMPS, and an anneal on PET-MAD-S 1.6, 6 runs (142 to 143 atoms): 4,147 to 7,491 s each on 4 vCPUs (AMD EPYC, Intel Xeon).", "r²SCAN+rVV10 relaxation in VASP, 5 runs (142 to 143 atoms): 282 to 576 s each on 16 vCPUs (AMD EPYC, Intel Xeon).", "r²SCAN response to a field in VASP, 3 runs (143 atoms): 646 to 776 s each on 16 vCPUs (Intel Xeon).", "r²SCAN+rVV10 force constants in VASP, 3 runs (143 atoms): 450 to 574 s each on 16 vCPUs (AMD EPYC, Intel Xeon).", "r²SCAN+rVV10 elastic constants in VASP, 5 runs (142 to 143 atoms): 632 to 1,344 s each on 16 vCPUs (AMD EPYC, Intel Xeon).", "HSE06 levels in VASP, 3 runs (143 atoms): 69 to 83 s each on 16 vCPUs (AMD EPYC, Intel Xeon).", "r²SCAN optical spectrum in VASP, 3 runs (143 atoms): 225 to 308 s each on 16 vCPUs (AMD EPYC, Intel Xeon)."]}